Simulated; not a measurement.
{"formula": "FeAl2O4", "space_group": "I4_1/amd", "property": "band gap", "method": {"name": "HSE06, without phonons or spin–orbit coupling", "program": "dft", "known_error": "In our tests on 44 magnetic insulators of 3d metals, HSE06 missed the measured gap, mostly an edge of absorption, by 0.7 eV on average, and was usually too wide."}, "notes": ["Excitations within a partly filled d shell can absorb light far below this gap.", "Coordinates of k are in the reciprocal axes of the conventional cell.", "The remaining notes are on the crystal's structure and ground state.", "r²SCAN+U can choose the wrong magnetic order, or give one to a crystal that really has none.", "With a U, an order of the d orbitals can distort a crystal far more than it really does."], "caution": "The crystal's structure or ground state is in some doubt; see the notes after the results.", "values": {"band_gap_eV": 3.41, "gap_type": "indirect", "valence_top_at": "zone-boundary point k = (0, 0, 1)", "conduction_bottom_at": "Γ", "least_direct_gap_eV": 3.72, "least_direct_gap_at": "Γ", "sizes_of_the_largest_moments_within_atomic_spheres_μB": {"Fe": 3.32}}, "structure": {"origin_choice": 2, "cell": {"a": 5.715, "c": 8.294}, "sites": [["Fe", "4a", 0, 0.75, 0.125], ["Al", "8d", 0, 0, 0.5], ["O", "16h", 0, 0.0284, 0.2682]], "relaxed_in": "r²SCAN+U (U = 2.5 eV on Fe)", "starting_structure": "a calculated one from the Materials Project"}, "ground_state": {"method": "r²SCAN+U", "program": "dft", "energy_above_hull_meV_per_atom": 0, "band_gap_eV": 2.8, "magnetic_order": "antiferromagnetic"}, "notes_on_the_results": {"notes": ["The remaining notes are on the crystal's structure and ground state.", "The crystal's relaxation began in space group Fd-3m with 14 atoms in the primitive cell, and didn't keep that symmetry.", "The lowest calculated mixture of competing phases rests on the fitted energy of Fe, with which that metal's compounds are usually off by 0.1 eV for each of its atoms, and seldom by over 0.3. Alloys and other metal-rich compounds of Fe are left out in r²SCAN+U, and one of them might lower the mixture."]}, "run_times": {"this_property": ["HSE06 single point with band energies (14 atoms, 75 k-points, bands at 1 k-point, spin-polarised): 41 s on 16 vCPUs (AMD EPYC)."]}}